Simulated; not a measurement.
{"formula": "InAlAs2", "space_group": "R3m", "property": "self-trapping of a carrier as a small polaron", "of": {"carrier": "hole"}, "method": {"name": "r²SCAN+rVV10 supercell at one k-point, searched from several distortions in PBEsol, with the carrier's self-interaction avoided by taking its energy from an orbital of the distorted, neutral cell and its forces from a run with a twentieth of it", "program": "VASP 6.6.1, with our DFT code for the permittivities", "known_error": "In 34 cases in oxides and halides, of which only three were free holes, it agreed with measurement on whether a carrier traps itself."}, "notes": ["A starting distortion around a single atom was calculated for As and In, and for no other element."], "caution": "The crystal's structure or ground state is in some doubt; see the notes after the results.", "structure": {"cell": {"a": 4.149, "c": 20.368}, "sites": [["In", "3a", 0, 0, 0], ["Al", "3a", 0, 0, 0.4989], ["As", "3a", 0, 0, 0.1293], ["As", "3a", 0, 0, 0.6186]], "relaxed_in": "r²SCAN+rVV10", "starting_structure": "a guess, made by putting other elements into another crystal's structure, and relaxing or resizing it with learned potentials"}, "values": {"trapping_energy_eV": 0.0}, "ground_state": {"method": "r²SCAN+rVV10", "program": "our DFT code", "energy_above_hull_meV_per_atom": 25, "magnetic_order": "none"}, "notes_on_the_results": {"notes": ["The supercell has 48 atoms, and its images lie 11.0 Å apart. In that cell, at one mean-value k-point, away from Γ, VASP relaxed three starting distortions with PBEsol, in which none bound the hole, and then the likeliest of them with r²SCAN+rVV10. In r²SCAN+rVV10, at that k-point, the undistorted cell's highest filled orbital is 78% on As and 19% on In, counting only what lies within spheres about the atoms.", "No self-trapped hole was found. From the likeliest starting structure it spread too far to count as localised in both functionals, even when the forces that it exerts on the atoms were artificially increased. So the trapping energy is given as 0. A large polaron, wider than the cell, isn't ruled out.", "The remaining notes are on the crystal's structure and ground state.", "The crystal lies 25 meV per atom above another structure of this formula, one from Alexandria in space group I-42d.", "At its size, the gap in r²SCAN+rVV10 is typically 20 to 40% too narrow, by our tests, and can be under half the real one."]}, "run_times": {"this_property": ["Our DFT code, r²SCAN single point, 2 runs (4 atoms): 5 s (108 k-points) and 5 s (392 k-points) on 4 vCPUs (AMD EPYC).", "Our DFT code, r²SCAN single point with band energies, 2 runs (4 atoms, 108 k-points): 5 s (bands at 68 k-points) and 6 s (bands at 3 k-points) on 4 vCPUs (AMD EPYC).", "Our DFT code, r²SCAN DFPT Γ-point phonons, permittivity and Born charges with their ground state (4 atoms, 256 k-points, 1,372-point k-mesh for the density and further k-points of its own for the field's response): 38 s on 16 vCPUs (AMD EPYC)."]}}